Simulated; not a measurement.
{"formula": "BaSbF6", "space_group": "C2/m", "property": "Bader charges", "method": {"name": "r²SCAN, with Bader's analysis of the density", "program": "our DFT code", "known_error": "In our tests on over 100 crystals, our DFT code's and VASP's mean charges of an element differed by 0.01 e in the median, and by about 0.3 e at most, in perchlorates, where our DFT code's match a calculation with all the electrons."}, "notes": ["A Bader charge is not an oxidation state: in a salt it's usually smaller, and in an alloy it also counts how the atoms share the space.", "Our own script averages the atoms' charges, and gives any maximum of the density on a bond between two like atoms of a non-metal or metalloid to those atoms.", "The values leave out spin–orbit coupling.", "The remaining notes are on the crystal's structure and ground state.", "r²SCAN can choose the wrong magnetic order, or give one to a crystal that really has none."], "caution": "The crystal's structure or ground state is in some doubt; see the notes after the results.", "values": {"mean_charges_e": {"Ba": 1.78, "Sb": 2.82, "F": -0.77}, "mean_basin_volumes_Å3": {"Ba": 26.8, "Sb": 11.5, "F": 18.1}}, "structure": {"cell": {"a": 11.282, "b": 6.553, "c": 6.517, "beta": 125.19}, "sites": [["Ba", "2a", 0, 0, 0], ["Sb", "2d", 0, 0.5, 0.5], ["F", "4i", 0.2805, 0, 0.2466], ["F", "8j", 0.0171, 0.2802, 0.2975]], "relaxed_in": "r²SCAN", "starting_structure": "a calculated one from the Alexandria database"}, "ground_state": {"method": "r²SCAN", "program": "our DFT code", "energy_above_hull_meV_per_atom": 193, "magnetic_order": "antiferromagnetic"}, "notes_on_the_results": {"notes": ["The basins leave out 25% of the cell, where the density is under 0.001 electrons per bohr³.", "The remaining notes are on the crystal's structure and ground state.", "Where a spin is spread over several atoms, as here, the gap in r²SCAN was typically about half of HSE06's in our tests.", "By the formula's charges, its Sb has a partly filled s shell, so in the real crystal those ions may split into two valences, and have no moments. In our tests the lowest forms of BaBiO₃, SrBiO₃ and BiO₂ had two Bi sites and no moments."]}, "run_times": {"this_property": ["Our DFT code, r²SCAN single point with Bader charges (16 atoms, 108 k-points, spin-polarised): 25 s on 16 vCPUs (AMD EPYC)."]}}